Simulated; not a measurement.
{"formula": "Li2RhF6", "space_group": "P4_2/mnm", "property": "shifts of the vibrations at Γ with pressure", "method": {"name": "harmonic modes at Γ, from force constants by displacements in r²SCAN, in cells with 1% less and more volume, with the shape and atoms relaxed, in the same magnetic order", "program": "The DFT code, with our own scripts for the modes and their slopes", "known_error": "We haven't tested a magnet's slopes against measurement, but in 14 insulators without moments, half of 62 measured slopes, all under 10 cm⁻¹ per GPa, were met within 0.4."}, "notes": ["A Grüneisen parameter is −d ln ν/d ln V, and a slope is that times the frequency over the bulk modulus, both at zero pressure and 0 K.", "A line whose frequency is imaginary or zero is given no shift.", "In our tests, two codes' Grüneisen parameters differed by up to 0.15 for lines above 170 cm⁻¹, and mostly by up to 0.4 for those from 90 to 150, and none under 90 was compared. For a line near 90 cm⁻¹ that pressure softens fast, they were −5.9 and −4.4.", "Polar modes are taken at their transverse frequencies.", "A negative frequency is an imaginary one.", "The remaining notes are on the crystal's structure and ground state.", "r²SCAN can choose the wrong magnetic order, or give one to a crystal that really has none."], "caution": "Some of these results are doubtful; see the notes after them.", "structure": {"cell": {"a": 4.609, "c": 9.041}, "sites": [["Li", "4e", 0, 0, 0.3335], ["Rh", "2a", 0, 0, 0], ["F", "4f", 0.2917, 0.2917, 0], ["F", "8j", 0.3042, 0.3042, 0.3401]], "relaxed_in": "r²SCAN", "starting_structure": "a measured one from the Crystallography Open Database"}, "values": {"highest_mode_slope_cm-1_per_GPa": null, "highest_mode_gruneisen_parameter": null, "least_gruneisen_parameter_of_modes_from_50_cm-1": null, "modes": [{"frequency_cm-1": -516, "symmetry": "Eg", "allowed_in": "Raman", "gruneisen_parameter": null, "slope_cm-1_per_GPa": null, "kinetic_energy_and_motion": "F 84%, Li 16%; stretches Rh–F antisymmetrically"}, {"frequency_cm-1": 58, "symmetry": "B1g", "allowed_in": "Raman", "gruneisen_parameter": null, "slope_cm-1_per_GPa": null, "kinetic_energy_and_motion": "F 100%; turns RhF₆ groups"}, {"frequency_cm-1": 85, "symmetry": "Eu", "allowed_in": "infrared", "gruneisen_parameter": null, "slope_cm-1_per_GPa": null, "kinetic_energy_and_motion": "Rh 52%, F 46%; shifts RhF₆ groups"}, {"frequency_cm-1": 105, "symmetry": "A2g", "allowed_in": "neither Raman nor infrared", "gruneisen_parameter": null, "slope_cm-1_per_GPa": null, "kinetic_energy_and_motion": "F 100%; turns RhF₆ groups"}, {"frequency_cm-1": 124, "symmetry": "B1u", "allowed_in": "neither Raman nor infrared", "gruneisen_parameter": null, "slope_cm-1_per_GPa": null, "kinetic_energy_and_motion": "Rh 57%, F 43%; shifts RhF₆ groups"}, {"frequency_cm-1": 148, "symmetry": "Eg", "allowed_in": "Raman", "gruneisen_parameter": null, "slope_cm-1_per_GPa": null, "kinetic_energy_and_motion": "F 89%; turns RhF₆ groups"}, {"frequency_cm-1": 173, "symmetry": "Eg", "allowed_in": "Raman", "gruneisen_parameter": null, "slope_cm-1_per_GPa": null, "kinetic_energy_and_motion": "F 88%; turns RhF₆ groups"}, {"frequency_cm-1": 217, "symmetry": "A1u", "allowed_in": "neither Raman nor infrared", "gruneisen_parameter": null, "slope_cm-1_per_GPa": null, "kinetic_energy_and_motion": "F 100%; bends RhF₆ groups"}, {"frequency_cm-1": 231, "symmetry": "Eu", "allowed_in": "infrared", "gruneisen_parameter": null, "slope_cm-1_per_GPa": null, "kinetic_energy_and_motion": "F 82%, Rh 17%; bends RhF₆ groups"}, {"frequency_cm-1": 247, "symmetry": "B1g", "allowed_in": "Raman", "gruneisen_parameter": null, "slope_cm-1_per_GPa": null, "kinetic_energy_and_motion": "F 100%; bends RhF₆ groups"}, {"frequency_cm-1": 248, "symmetry": "B2u", "allowed_in": "neither Raman nor infrared", "gruneisen_parameter": null, "slope_cm-1_per_GPa": null, "kinetic_energy_and_motion": "F 100%; bends RhF₆ groups"}, {"frequency_cm-1": 249, "symmetry": "Eu", "allowed_in": "infrared", "gruneisen_parameter": null, "slope_cm-1_per_GPa": null, "kinetic_energy_and_motion": "F 53%, Li 42%"}, {"frequency_cm-1": 251, "symmetry": "Eg", "allowed_in": "Raman", "gruneisen_parameter": null, "slope_cm-1_per_GPa": null, "kinetic_energy_and_motion": "F 98%; bends RhF₆ groups"}, {"frequency_cm-1": 262, "symmetry": "A2g", "allowed_in": "neither Raman nor infrared", "gruneisen_parameter": null, "slope_cm-1_per_GPa": null, "kinetic_energy_and_motion": "F 100%; bends RhF₆ groups"}, {"frequency_cm-1": 268, "symmetry": "Eu", "allowed_in": "infrared", "gruneisen_parameter": null, "slope_cm-1_per_GPa": null, "kinetic_energy_and_motion": "F 68%, Rh 19%; bends RhF₆ groups"}, {"frequency_cm-1": 277, "symmetry": "B1u", "allowed_in": "neither Raman nor infrared", "gruneisen_parameter": null, "slope_cm-1_per_GPa": null, "kinetic_energy_and_motion": "F 62%, Li 35%; bends RhF₆ groups"}, {"frequency_cm-1": 282, "symmetry": "B2g", "allowed_in": "Raman", "gruneisen_parameter": null, "slope_cm-1_per_GPa": null, "kinetic_energy_and_motion": "F 90%; bends RhF₆ groups"}, {"frequency_cm-1": 290, "symmetry": "A1g", "allowed_in": "Raman", "gruneisen_parameter": null, "slope_cm-1_per_GPa": null, "kinetic_energy_and_motion": "F 100%; bends RhF₆ groups"}, {"frequency_cm-1": 297, "symmetry": "Eg", "allowed_in": "Raman", "gruneisen_parameter": null, "slope_cm-1_per_GPa": null, "kinetic_energy_and_motion": "Li 75%, F 25%"}, {"frequency_cm-1": 303, "symmetry": "Eu", "allowed_in": "infrared", "gruneisen_parameter": null, "slope_cm-1_per_GPa": null, "kinetic_energy_and_motion": "Li 52%, F 44%"}, {"frequency_cm-1": 314, "symmetry": "A2u", "allowed_in": "infrared", "gruneisen_parameter": null, "slope_cm-1_per_GPa": null, "kinetic_energy_and_motion": "F 77%; bends RhF₆ groups"}, {"frequency_cm-1": 344, "symmetry": "B1u", "allowed_in": "neither Raman nor infrared", "gruneisen_parameter": null, "slope_cm-1_per_GPa": null, "kinetic_energy_and_motion": "F 92%; bends RhF₆ groups"}, {"frequency_cm-1": 353, "symmetry": "Eu", "allowed_in": "infrared", "gruneisen_parameter": null, "slope_cm-1_per_GPa": null, "kinetic_energy_and_motion": "Li 80%, F 20%"}, {"frequency_cm-1": 354, "symmetry": "A2u", "allowed_in": "infrared", "gruneisen_parameter": null, "slope_cm-1_per_GPa": null, "kinetic_energy_and_motion": "F 58%, Li 36%; bends RhF₆ groups"}, {"frequency_cm-1": 361, "symmetry": "Eg", "allowed_in": "Raman", "gruneisen_parameter": null, "slope_cm-1_per_GPa": null, "kinetic_energy_and_motion": "Li 83%, F 17%"}, {"frequency_cm-1": 368, "symmetry": "B1u", "allowed_in": "neither Raman nor infrared", "gruneisen_parameter": null, "slope_cm-1_per_GPa": null, "kinetic_energy_and_motion": "Li 61%, F 39%"}, {"frequency_cm-1": 370, "symmetry": "A2u", "allowed_in": "infrared", "gruneisen_parameter": null, "slope_cm-1_per_GPa": null, "kinetic_energy_and_motion": "F 51%, Li 42%"}, {"frequency_cm-1": 394, "symmetry": "A1g", "allowed_in": "Raman", "gruneisen_parameter": null, "slope_cm-1_per_GPa": null, "kinetic_energy_and_motion": "Li 98%"}, {"frequency_cm-1": 470, "symmetry": "B2g", "allowed_in": "Raman", "gruneisen_parameter": null, "slope_cm-1_per_GPa": null, "kinetic_energy_and_motion": "Li 74%, F 26%"}, {"frequency_cm-1": 545, "symmetry": "A1g", "allowed_in": "Raman", "gruneisen_parameter": null, "slope_cm-1_per_GPa": null, "kinetic_energy_and_motion": "F 99%; stretches Rh–F antisymmetrically"}, {"frequency_cm-1": 556, "symmetry": "B2g", "allowed_in": "Raman", "gruneisen_parameter": null, "slope_cm-1_per_GPa": null, "kinetic_energy_and_motion": "F 85%, Li 15%; stretches Rh–F antisymmetrically"}, {"frequency_cm-1": 563, "symmetry": "Eu", "allowed_in": "infrared", "gruneisen_parameter": null, "slope_cm-1_per_GPa": null, "kinetic_energy_and_motion": "F 71%, Rh 29%; stretches Rh–F antisymmetrically"}, {"frequency_cm-1": 565, "symmetry": "A2u", "allowed_in": "infrared", "gruneisen_parameter": null, "slope_cm-1_per_GPa": null, "kinetic_energy_and_motion": "F 65%, Rh 33%; stretches Rh–F antisymmetrically"}, {"frequency_cm-1": 583, "symmetry": "Eu", "allowed_in": "infrared", "gruneisen_parameter": null, "slope_cm-1_per_GPa": null, "kinetic_energy_and_motion": "F 67%, Rh 29%; stretches Rh–F antisymmetrically"}, {"frequency_cm-1": 590, "symmetry": "B2g", "allowed_in": "Raman", "gruneisen_parameter": null, "slope_cm-1_per_GPa": null, "kinetic_energy_and_motion": "F 99%; stretches Rh–F symmetrically"}, {"frequency_cm-1": 595, "symmetry": "A1g", "allowed_in": "Raman", "gruneisen_parameter": null, "slope_cm-1_per_GPa": null, "kinetic_energy_and_motion": "F 100%; stretches Rh–F symmetrically"}, {"frequency_cm-1": 651, "symmetry": "B1u", "allowed_in": "neither Raman nor infrared", "gruneisen_parameter": null, "slope_cm-1_per_GPa": null, "kinetic_energy_and_motion": "F 64%, Rh 32%; stretches Rh–F antisymmetrically"}], "bulk_modulus_GPa": 57, "percent_change_of_axes_for_1_percent_of_volume": {"a": 0.34, "c": 0.32}}, "ground_state": {"method": "r²SCAN", "program": "dft", "energy_above_hull_meV_per_atom": 0, "magnetic_order": "ferromagnetic", "kind_of_order_is_decided_in_this_method": false}, "notes_on_the_results": {"notes": ["In frozen waves, with the same functional and other k-points, the mode nearest to the one at 516i cm⁻¹ lies at 483i, so that frequency is doubtful.", "In frozen waves, with the same functional and other k-points, the mode nearest to the one at 470 cm⁻¹ lies at 429, so that frequency is doubtful.", "An imaginary frequency means that in r²SCAN the crystal would distort along that vibration. Moving the atoms along the vibration at 516i cm⁻¹ would lower the space group to P2_1/c or C2/m, or further, depending on how its components are combined.", "No shift counts as a value, since the structure is unstable as calculated.", "Its harmonic spectrum, by frozen waves, has a mode of 483i cm⁻¹ at Γ, so the crystal may distort at 0 K, and all of this is for the undistorted structure. In a magnet with a gap, an imaginary mode of over half the spectrum's highest frequency may mean that the electrons' calculated state is itself unstable, or nearly so, to another order of charges or orbitals. Its size may then be far off, and it needn't show that the real crystal distorts.", "The remaining notes are on the crystal's structure and ground state.", "The magnetic order is undecided, since the lowest states are too close to rank with confidence.", "The gap depends on the order: in r²SCAN and on the same k-points, another state, with opposed spins and no net moment, has a gap that is 0.16 eV wider.", "Without a U, the gap in r²SCAN of a compound with moments on an open d shell can be several times too narrow.", "The ground state leaves out spin–orbit coupling, which is strong on Rh, and can change or remove the moments, and with them the order and any gap."]}, "run_times": {"this_property": ["r²SCAN relaxation in a fixed cell, 5 runs (18 atoms, 192 k-points, spin-polarised): from 10 s (1 step) to 27 s (3 steps) on 16 vCPUs, summing to 79 s.", "r²SCAN finite-difference Γ-point phonons with their ground state, 3 runs (18 atoms, 192 k-points, spin-polarised): 3.1 to 6.4 min each on 16 vCPUs, summing to 14 min.", "Together these used 4.1 vCPU-hours."]}}